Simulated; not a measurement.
{"material": "amorphous Ge₄₀Te₃₈Se₂₂", "family": "selector and phase-change alloys", "design": {"base": "Ge", "second": "Se", "second_percent": 22, "third": "Te", "third_percent": 38, "fourth": null, "fourth_percent": 0}, "nominal_atomic_percent": {"Ge": 40.0, "Se": 22.0, "Te": 38.0}, "method": "A learned potential (a NEP) cooled 6 melts of about 100 atoms (starting temperature 1200 K) at 0.7 K/ps, under 0.3 GPa, and another, PET-MAD, annealed them. r²SCAN+rVV10 then relaxed each glass's atoms and volume at 0 K. The melts were cooled under a load, which was chosen to bring six trial glasses near their measured densities. So fast a quench leaves more disorder than a real glass has, and the composition may really crystallise or unmix. The cells were relaxed in r²SCAN+rVV10 at one k-point, without spin, first by VASP and then more tightly by our DFT code, which moved a cell's atoms by up to 0.78 Å. The density, the neighbours, the spectrum and HSE06's levels are our DFT code's, of the cells as it left them. The moduli, the formation energy and any dielectric constant are VASP's, of the cells as VASP had left them. A cell counts as relaxed if no force is over 0.15 eV/Å. A learned potential proposes how the ions follow a strain or a field, and directions in which it slides are pinned. That can leave one cell's modulus a fifth too high. The moduli are Voigt's averages, an upper bound. Neighbours are counted within 0.4 Å of the sum of their covalent radii but not across four-membered rings, and their means are over the atoms. The mean bond length averages each kind of bond's median. The formation energy is from the elements' crystals and molecules, whose runs had their own cutoff and k-meshes, with no correction. The electrons' responses are plain r²SCAN's. The spectrum is our DFT code's, of independent electrons on a 2×2×2 mesh, with the empty bands raised by HSE06's shift. Tauc's line is fitted where α is 100,000 to 400,000 per cm. The index is at 1550 nm, from that spectrum alone. The index leaves out the defects' absorption, below the Tauc gap or under 0.25 eV in r²SCAN. A nearly gapless cell's index can be a fifth from the others'. In plain r²SCAN the mean gap of the cells is 0.58 eV at Γ, but 0.35 eV on the spectrum's mesh, so a gap at Γ can overstate a cell's band gap.", "check_against_measurements": {"summary": "Against measurements on chalcogenide films and glasses, this method's mean error, and its root-mean-square error in a change, were: density 3% low and 4% (32 cases, and 1 with no value); Young's modulus 14% low and 20% (32 cases); index 7% high and 11% (18 cases); dielectric constant κ 4% high and 24% (8 cases, and 2 with no value); Tauc gap 22% low and 29% (27 cases). Over amorphous materials of all sorts, they were 1% high and 2% for 50 bond lengths, and 1% high and 13% for 53 coordination numbers. Between like materials the Tauc gap did no better than predicting no change. There were too few cases to judge dielectric constant κ. No formation energy or thermal conductivity was compared. The check didn't have our DFT code's relaxation, spectra and levels, so the errors with those are untested.", "properties": {"density": {"bar": "met", "least_change_taken_as_resolved": "10%"}, "Young's modulus": {"bar": "missed, with an error in a change of 20%, against a bar of 13% and 44% for predicting no change", "least_change_taken_as_resolved": "22%"}, "refractive index": {"bar": "missed, with an error in a change of 11%, against a bar of 3.5% and 22% for predicting no change", "least_change_taken_as_resolved": "13%"}, "mean bond length": {"bar": "missed, with an error in a change of 2.7% among films, against a bar of 2% and 22% for predicting no change", "least_change_taken_as_resolved": "4%"}, "mean coordination number": {"bar": "missed, with an error in a change of 13% (15% among films), against a bar of 10% and 69% for predicting no change", "least_change_taken_as_resolved": "17%"}}, "failed": {"Tauc gap, between like materials": "an error in a change of 29%, against a bar of 9% and 24% for predicting no change"}}, "density_g_per_cm3": {"mean": 5.119, "standard_error": 0.026, "cells": 6}, "youngs_modulus_gpa": null, "refractive_index": {"mean": 3.89, "standard_error": 0.06, "cells": 6}, "static_dielectric_constant": {"mean": 20.114, "standard_error": 1.247, "cells": 3}, "tauc_gap_ev": {"mean": 0.645, "standard_error": 0.056, "cells": 6}, "mean_coordination": {"mean": 2.777, "standard_error": 0.017, "cells": 6}, "mean_bond_length_angstrom": {"mean": 2.574, "standard_error": 0.008, "cells": 6}, "formation_energy_ev_per_atom": {"mean": -0.026, "standard_error": 0.002, "cells": 6}, "reuss_lower_bound_on_youngs_modulus_gpa": null, "neighbours": {"Ge": {"Ge": {"number": 0.4, "median_distance_angstrom": 2.527}, "Se": {"number": 1.208, "median_distance_angstrom": 2.425}, "Te": {"number": 1.933, "median_distance_angstrom": 2.659}}, "Se": {"Ge": {"number": 2.197, "median_distance_angstrom": 2.425}}, "Te": {"Ge": {"number": 2.035, "median_distance_angstrom": 2.659}, "Te": {"number": 0.254, "median_distance_angstrom": 2.785}}}, "spectrum": {"note": "Near and below the gap it includes the defect states that so fast a quench leaves. There one cell's transition can dominate, and so coarse a mesh can exaggerate it. Points that those lowest transitions dominate are left out.", "photon_energy_ev": [0.1, 1.1, 1.6, 2.1, 2.6, 3.1, 3.6], "epsilon_2": [0.0, 4.405, 7.223, 9.592, 10.677, 11.74, 12.064]}, "each_cells_hse06_gap_between_levels_at_gamma_ev": [0.828, 0.913, 0.849, 0.909, 0.788, 0.957], "hse06_shift_of_the_spectrum_ev": 0.334, "each_cells_refractive_index": [3.977, 3.805, 4.111, 3.735, 3.907, 3.86], "notes_on_the_results": {"why_null": "Values of youngs_modulus_gpa and reuss_lower_bound_on_youngs_modulus_gpa that aren't known to be sound are left out.", "remarks": ["Cell 2 gave no response to a field. As VASP had left it, its ε∞ was very uneven or far too large, as a level in the gap can make it, and is left out.", "HSE06's highest filled and lowest empty levels at Γ may be a defect's.", "HSE06's shift is how much further apart it puts the six levels on each side of the gap, on average, than r²SCAN does.", "Tauc's line is fitted to the cells' mean r²SCAN spectrum of independent electrons, raised by HSE06's shift, where α is 100,000 to 400,000 cm⁻¹.", "The cells that have a spectrum have a mean density of 5.119 g/cm³.", "These cells' mean spectrum absorbs at the index's wavelength (α is about 20,000 cm⁻¹), so that figure is the real part."]}, "run_times": ["melt and quench on a learned NEP in LAMMPS, and an anneal on PET-MAD-S 1.6, 6 runs (100 atoms): 749 to 1,441 s each on 4 vCPUs (AMD EPYC, Intel Xeon).", "r²SCAN+rVV10 relaxation in our DFT code, 6 runs (100 atoms): 70 to 246 s each on 8 vCPUs (AMD EPYC).", "r²SCAN optical spectrum and HSE06 levels in our DFT code, 6 runs (100 atoms): 109 to 285 s each on 16 vCPUs (AMD EPYC, Intel Xeon)."]}